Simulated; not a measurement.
{"guest": "Ru", "face": "δ-Ni₂Si(100)", "about": "Ru in place of Ni, from the face inwards. That bears on whether it gathers at the face of a growing film of Ni2Si, or is buried in it. The face was cut from the crystal with a = 5.02, b = 3.71, c = 7.04 Å, with Ni outermost.", "method": "Plane-wave PAW DFT in VASP 6.6.1, with its usual datasets at 450 eV. rev-vdW-DF2 made the structures, from the proposals of the learned potential PET-MAD. RPBE, BEEF-vdW and r²SCAN+rVV10 are single points on those, with all lengths scaled to each one's own lattice. The face is an ideal one, in a small cell with no other defect, and energies are electronic unless they say otherwise. The slab is Ni40Si20, 11.9 Å thick with its lowest 24 atoms held, in a cell of 0.52 nm² by 25.6 Å. Its k-mesh is 3×3 for structures and 4×5 shifted for energies, which are extrapolated from a Gaussian smearing of 0.2 eV, and have a dipole correction. The slab's runs have no spin, and each state was tested for a magnet from one start in rev-vdW-DF2. As the clean slab relaxed, an atom moved by 0.44 Å from the ideal cut. Against rev-vdW-DF2's, lengths are +1.2% in RPBE, +0.7% in BEEF-vdW, -0.9% in r²SCAN+rVV10. The guest is counted from solid Ru, and the atom that it replaces from ferromagnetic solid Ni, which needn't be in equilibrium with this compound.", "search": "One Ni atom was replaced in each of 4 of its planes, which belong to 2 unlike sublattices. Energies are compared within each. At each site, PET-MAD relaxed 32 starts up to 1.5 Å off the site, and DFT the lowest one or two that stayed within 2.4 Å of it and left the other atoms on theirs. Any structure in which whole planes of the film had slid was set aside, even if lower, since these values are for the unfaulted film. The guest may be lower between the atoms, on top of the face, or where a neighbour has filled the site, none of which is sought here, and nor is any barrier.", "known_errors": ["Our check against measurements, mostly quoted ones, had only lone atoms in pure metals, with no halogen and only two on a lattice site. It added the interstitials' zero-point energies. For the deepest H's energy against the enthalpy of solution in the bulk, in 14 cases (H), rev-vdW-DF2 was off by a mean 0.11 eV (24% of their mean size), and by 21% in the changes between them, which met our mark. The first figure is 42% in RPBE, 52% in BEEF-vdW and 23% in r²SCAN+rVV10. For the face's state against the deepest, beside the enthalpy of segregation, in 15 cases (C, S, Si and H), rev-vdW-DF2 was off by a mean 0.29 eV (23% of their mean size), and by 56% in the changes between them, which missed our mark. The first figure is 25% in RPBE, 25% in BEEF-vdW and 30% in r²SCAN+rVV10. Those on a lattice site were off by 0.70 eV (50%) and 0.75 eV (79%), against measurements that we had marked beforehand as weak.", "In random samples, the differences between a case's states and tops moved by a mean 0.01 eV (1% of their mean size) and at most 0.10 eV, in 174 cases, with two more k-points each way in rev-vdW-DF2. Lone atoms' formation energies then moved by a mean 0.01 eV (1% of their mean size) and at most 0.14 eV, in 171 cases. The Bader charges' grid wasn't tested.", "Our DFT code, a second code with its own datasets, differed on the energies between states and tops by a mean 0.02 eV (1% of their mean size) and at most 0.14 eV, in 122 cases, and in r²SCAN+rVV10 by a mean 0.02 eV (1% of their mean size) and at most 0.15 eV, in 122 cases. It didn't repeat the formation energies.", "On lattice sites, a larger slab moved those differences in rev-vdW-DF2 by a mean 0.11 eV (13% of their mean size) and at most 0.53 eV, in 18 cases, and the formation energies by a mean 0.09 eV (5% of their mean size) and at most 0.59 eV, in 20 cases.", "Between the atoms, a larger slab moved those differences in rev-vdW-DF2 by a mean 0.08 eV (4% of their mean size) and at most 0.37 eV, in 9 cases, and the formation energies by a mean 0.05 eV (4% of their mean size) and at most 0.20 eV, in 9 cases.", "With three times the starts, on the same potential, 1 of 119 states and 1 of 15 tops were new or over 0.05 eV lower."], "sites": [{"site_under_the_outermost_atoms_Å": 0.0, "sublattice": "A", "the_guest_lies": "in the site", "formation_energy_eV": {"rev-vdW-DF2": 0.84, "RPBE": 0.69, "BEEF-vdW": 0.67, "r²SCAN+rVV10": 0.73, "range": "0.17 eV, 23% of their mean size", "signs": "agree"}, "energy_over_that_at_4.4_Å_eV": {"rev-vdW-DF2": 0.56, "RPBE": 0.5, "BEEF-vdW": 0.48, "r²SCAN+rVV10": 0.46, "range": "0.10 eV, 20% of their mean size", "signs": "agree"}, "in_rev-vdW-DF2": {"move_off_the_site_Å": 0.21, "height_over_the_clean_face's_outermost_atoms_Å": 0.21, "nearest_neighbours_Å": {"Si": [2.35, 2.36, 2.36], "Ni": [2.61, 2.62, 2.62, 2.74]}, "bader_charge_e": -0.52, "largest_move_of_a_film_atom_Å": 0.08, "it_and_its_neighbours_Å": "Ru 0.00 0.00 0.21; Si -1.94 -1.02 -0.64; Si 1.97 -1.05 -0.56; Si 0.24 2.22 -0.57; Ni 0.57 0.30 -2.32; Ni -1.73 1.20 -1.35; Ni 0.02 -2.10 -1.35; Ni 2.28 1.20 -0.71"}}, {"site_under_the_outermost_atoms_Å": 0.7, "sublattice": "B", "the_guest_lies": "in the site", "formation_energy_eV": {"rev-vdW-DF2": 0.82, "RPBE": 0.65, "BEEF-vdW": 0.66, "r²SCAN+rVV10": 0.78, "range": "0.17 eV, 23% of their mean size", "signs": "agree"}, "energy_over_that_at_3.8_Å_eV": {"rev-vdW-DF2": 0.36, "RPBE": 0.31, "BEEF-vdW": 0.34, "r²SCAN+rVV10": 0.33, "range": "0.05 eV, 15% of their mean size", "signs": "agree"}, "in_rev-vdW-DF2": {"move_off_the_site_Å": 0.16, "height_over_the_clean_face's_outermost_atoms_Å": -0.51, "nearest_neighbours_Å": {"Si": [2.32, 2.32, 2.35, 2.48], "Ni": [2.62, 2.62, 2.67, 2.7]}, "bader_charge_e": -0.79, "largest_move_of_a_film_atom_Å": 0.12, "it_and_its_neighbours_Å": "Ru 0.00 0.00 -0.51; Si -0.34 -2.29 -0.59; Si -2.08 1.02 -0.59; Si 2.07 1.10 -0.64; Si 0.28 0.15 -2.97; Ni 1.89 -1.17 -1.90; Ni 0.09 2.22 -1.90; Ni -1.71 -0.90 -2.35; Ni -2.34 -1.23 0.04"}}, {"site_under_the_outermost_atoms_Å": 3.8, "sublattice": "B", "the_guest_lies": "in the site", "formation_energy_eV": {"rev-vdW-DF2": 0.47, "RPBE": 0.34, "BEEF-vdW": 0.33, "r²SCAN+rVV10": 0.45, "range": "0.14 eV, 35% of their mean size", "signs": "agree"}, "in_rev-vdW-DF2": {"move_off_the_site_Å": 0.16, "height_over_the_clean_face's_outermost_atoms_Å": -3.62, "nearest_neighbours_Å": {"Si": [2.33, 2.34, 2.34, 2.39, 2.84], "Ni": [2.64, 2.64, 2.7, 2.7, 2.74, 2.74, 2.8, 2.8]}, "bader_charge_e": -0.84, "largest_move_of_a_film_atom_Å": 0.21, "it_and_its_neighbours_Å": "Ru 0.00 0.00 -3.62; Si -2.06 -1.09 -3.56; Si 0.19 2.26 -3.05; Si 1.97 -1.12 -3.05; Si -0.30 -0.16 -5.99; Ni 0.01 -2.28 -2.29; Ni -1.88 1.30 -2.29; Ni 2.28 1.20 -4.42; Ni 1.78 0.94 -1.82; Ni -0.07 2.07 -5.41; Ni 1.67 -1.23 -5.41; Ni -2.35 0.90 -4.83; Ni -0.58 -2.45 -4.83; Si -0.36 -0.19 -0.81"}}, {"site_under_the_outermost_atoms_Å": 4.4, "sublattice": "A", "the_guest_lies": "in the site", "formation_energy_eV": {"rev-vdW-DF2": 0.28, "RPBE": 0.19, "BEEF-vdW": 0.19, "r²SCAN+rVV10": 0.27, "range": "0.09 eV, 39% of their mean size", "signs": "agree"}, "in_rev-vdW-DF2": {"move_off_the_site_Å": 0.08, "height_over_the_clean_face's_outermost_atoms_Å": -4.33, "nearest_neighbours_Å": {"Si": [2.39, 2.39, 2.44, 2.61, 2.61], "Ni": [2.62, 2.62, 2.64, 2.66, 2.68, 2.71, 2.74, 2.74]}, "bader_charge_e": -0.54, "largest_move_of_a_film_atom_Å": 0.17, "it_and_its_neighbours_Å": "Ru 0.00 0.00 -4.33; Si -0.36 1.92 -5.70; Si 1.39 -1.38 -5.70; Si 1.99 1.05 -3.39; Si -0.32 -2.26 -3.06; Si -2.05 1.01 -3.06; Ni 1.74 -1.23 -2.81; Ni -0.03 2.13 -2.81; Ni -2.27 -1.20 -3.72; Ni -0.64 -0.34 -6.90; Ni -0.57 -0.30 -1.73; Ni 1.63 0.86 -6.32; Ni -2.38 0.85 -5.40; Ni -0.64 -2.45 -5.40"}}], "doubts": ["Some of these results are doubtful; see the notes after them."], "notes_on_the_results": {"doubts": ["The clean slab may be a magnet, as its test with spin gave no usable energy."]}, "run_times": ["rev-vdW-DF2 single points on a crystal at several volumes in VASP, 3 runs (1 to 12 atoms): 356 to 1,033 s each on 16 vCPUs (AMD EPYC).", "RPBE single points on a crystal at several volumes in VASP, 3 runs (1 to 12 atoms): 41 to 621 s each on 16 vCPUs (AMD EPYC).", "BEEF-vdW single points on a crystal at several volumes in VASP, 3 runs (1 to 12 atoms): 380 to 1,097 s each on 16 vCPUs (AMD EPYC).", "r²SCAN+rVV10 single points on a crystal at several volumes in VASP, 3 runs (1 to 12 atoms): 106 to 1,146 s each on 16 vCPUs (AMD EPYC).", "a search with the learned potential PET-MAD, 5 runs (60 atoms): 51 to 85 s each on 16 vCPUs (AMD EPYC).", "rev-vdW-DF2 relaxation of a slab in VASP, with the learned potential PET-MAD choosing the steps, 6 runs (60 atoms): 646 to 1,276 s each on 16 vCPUs (AMD EPYC, Intel Xeon).", "rev-vdW-DF2 single point on a slab in VASP, with Bader's charges by critic2, 5 runs (60 atoms): 455 to 678 s each on 16 vCPUs (AMD EPYC, Intel Xeon).", "RPBE, BEEF-vdW and r²SCAN+rVV10 single points on a slab in VASP, 5 runs (60 atoms): 2,132 to 3,356 s each on 16 vCPUs (AMD EPYC, Intel Xeon).", "rev-vdW-DF2 test for spin in VASP, 5 runs (60 atoms): 4,549 to 8,129 s each on 16 vCPUs (AMD EPYC, Intel Xeon)."]}